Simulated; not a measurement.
{"material": "amorphous SiO₂/largely crystalline HfO₂ with an oxide layer of Bi", "family": "dipole layers between amorphous silica and largely crystalline hafnia", "design": {"dopant": "Bi", "codopant": null, "share": 50}, "added_cations_1e14_per_cm2": {"Bi": 7.26}, "method": "Learned potentials made this structure. NEP89 quenched the two films, and PET-MAD relaxed them, and then, with every mass set to 25 u, melted the middle of the stack at 5000 K, held it at 3200 K for 4.5 ps, cooled it to 1400 K in 9 ps and then to 100 K, and relaxed it. r²SCAN at 500 eV (PAW, Γ point, dipole correction) then relaxed it for up to 12 steps, towards 0.12 eV/Å. Atoms tagged 0 stayed where the potentials put them, and those tagged 2 moved as one body. The undoped stacks' and crystalline oxides' values were calculated beforehand in the DFT code, with the same PAW files. A threshold shift is the vacuum step of a blank, which is the same stack with a layer of HfO₂, less this stack's.", "check_against_measurements": "This method missed its check: for six elements, differences between mean shifts were 0.32 V off, where 0.25 was allowed and predicting no change gives 0.44. That supports a large change's direction, and not its size. The other quantities are unchecked. No measured shift was compared for Bi.", "limits": "There is no silicon channel, gate metal or fixed charge, and the layer was put at the interface by hand. The potentials have no explicit long-range electrostatics. PET-MAD's energies favour large dipoles more than r²SCAN's do, so it probably exaggerates differences between layers. The slab's free faces can set its gap. The melt's height is fixed by an assumed volume for each oxide, which the added thickness mostly repeats.", "note": "This is one small glass. Its step scatters from glass to glass by 0.6 to 1.2 V, depending on the layer, so only the mean of many is a prediction. A state's shares are as the DFT code divides it among the atoms, and another division would give other shares.", "zero_of_the_shifts": "The blank only adds HfO₂ to HfO₂, which should shift nothing, yet its vacuum step lies 0.26 ± 0.05 V from that of the stack with no layer, for an unknown cause. So the zero of these shifts is unsure by about that much, and those from the blank were mostly more negative than the measured ones.", "threshold_shift_of_all_cells_V": {"mean": -0.673, "standard_error": 0.064, "cells": 128, "mean_from_the_stack_with_no_layer": -0.408}, "r2SCAN": {"vacuum_step_hafnia_less_silica_eV": -0.045, "slab_gap_eV": 3.173, "highest_filled_state_shares": {"O": 0.76, "Si": 0.0, "Hf": 0.02, "Bi": 0.22}, "lowest_empty_state_shares": {"O": 0.4, "Si": 0.0, "Hf": 0.04, "Bi": 0.56}, "threshold_shift_V": -1.1, "largest_force_left_eV_per_angstrom": 0.347, "dopants": {"Bi": {"effective_coordination_number": 3.78, "oxygen_bond_angstrom": 2.167, "share_of_its_oxygens_on_Si": 0.11, "share_of_its_oxygens_on_Hf": 0.61}}, "Si_O_Si_bridges": 47, "oxygens_on_one_Si": 2, "O_O_bonds": 0}, "structure_from_the_learned_potentials": {"cell_angstrom": [10.5, 10.5, 30.0], "elements": "O O O O O O O O O Si O O Si Si O Si Si Si O O O O O O O Si O O O O O Si O O O O O O O O O O Si Si Si O Si O O O Si O O O Si Si O O Si Si Si O Si O Si Si O O Si O Si Si O Hf O O Hf Hf Hf O O Hf Hf O O O O Hf O O O O Hf Hf Hf Hf Hf O O O O Hf Hf O O O Hf O Hf O O O Hf Hf O O Hf O O Hf O Hf O O O Hf Hf O O O O O O Hf O O O O O O O O O O O O O O O Bi O O O O O Bi Bi Bi Bi Bi O Bi O Bi", "tags": "01101110110101000101001000100111001000011100110111111101000100000100111121112212122111121122111111222112222212221121222222121221111122122212111111111111111111111111", "positions_angstrom": [[2.528, 2.356, 7.94], [2.822, 7.978, 11.262], [9.379, 0.372, 10.686], [9.384, 2.866, 5.667], [2.517, 2.503, 12.453], [0.419, 4.186, 11.996], [7.164, 9.256, 17.036], [5.701, 1.542, 8.325], [4.113, 2.037, 10.391], [1.715, 7.748, 10.108], [9.777, 0.232, 5.936], [1.041, 6.375, 10.603], [1.121, 2.605, 8.714], [9.342, 0.533, 12.291], [4.651, 5.591, 5.397], [5.046, 5.304, 8.551], [5.757, 1.38, 6.712], [9.815, 9.517, 9.919], [10.267, 6.33, 7.752], [6.899, 3.565, 13.073], [6.161, 8.542, 8.055], [0.676, 4.146, 8.557], [5.026, 8.648, 12.515], [8.3, 8.687, 6.385], [2.06, 7.514, 8.538], [2.782, 2.344, 6.321], [3.246, 0.037, 11.945], [6.246, 7.569, 5.612], [6.214, 5.723, 7.52], [9.044, 8.301, 10.663], [0.872, 9.142, 10.138], [10.35, 5.572, 11.313], [2.756, 3.814, 5.633], [6.211, 10.37, 6.238], [6.716, 2.159, 10.698], [10.495, 1.789, 7.872], [9.468, 9.701, 8.391], [2.093, 6.323, 6.228], [4.251, 1.66, 6.099], [4.535, 9.306, 9.95], [1.119, 2.225, 10.282], [6.577, 7.872, 10.566], [6.706, 8.83, 6.558], [8.045, 3.649, 6.253], [3.905, 9.153, 11.449], [5.154, 1.684, 12.744], [3.29, 5.213, 6.216], [7.53, 7.878, 12.931], [9.556, 9.499, 12.92], [4.689, 6.679, 9.329], [3.753, 1.571, 11.897], [5.501, 4.041, 9.427], [7.887, 1.114, 12.776], [9.751, 6.606, 12.454], [1.117, 7.121, 7.267], [6.694, 2.167, 12.322], [1.428, 1.684, 5.672], [7.371, 4.934, 5.425], [9.78, 4.975, 8.519], [0.992, 2.66, 11.843], [6.162, 5.963, 5.914], [6.855, 2.518, 6.277], [9.676, 9.382, 6.82], [8.59, 4.231, 7.693], [10.389, 1.69, 6.241], [5.487, 8.092, 9.409], [3.717, 4.89, 7.746], [0.492, 8.458, 6.575], [6.166, 7.541, 12.098], [9.327, 5.2, 10.084], [5.506, 2.437, 9.646], [8.998, 8.056, 12.262], [3.533, 9.103, 24.603], [3.577, 4.272, 19.226], [10.448, 2.809, 20.57], [8.779, 0.207, 19.007], [1.784, 2.702, 24.173], [1.784, 7.951, 24.17], [0.036, 4.288, 19.135], [7.036, 6.662, 24.539], [0.66, 7.169, 16.185], [3.533, 5.287, 23.072], [5.284, 7.95, 24.171], [3.328, 9.906, 17.258], [1.727, 5.657, 18.713], [1.852, 3.162, 18.916], [7.031, 5.588, 20.978], [0.037, 0.038, 23.072], [8.903, 8.155, 18.742], [3.446, 5.529, 20.863], [0.032, 3.853, 24.596], [5.282, 9.418, 22.783], [1.766, 1.774, 20.483], [5.303, 1.71, 20.474], [5.304, 7.043, 20.526], [0.1, 9.592, 19.224], [7.008, 4.331, 19.289], [5.3, 0.436, 18.787], [0.035, 6.664, 24.539], [3.535, 1.413, 24.545], [1.784, 4.167, 22.781], [7.026, 9.527, 19.089], [3.466, 9.519, 19.282], [8.786, 9.422, 22.779], [1.786, 1.44, 22.591], [8.787, 6.692, 22.585], [8.784, 2.7, 24.166], [0.035, 9.105, 24.597], [8.758, 1.621, 20.435], [7.031, 3.851, 24.592], [5.28, 1.439, 22.585], [7.035, 1.412, 24.536], [8.833, 6.909, 20.491], [1.773, 6.932, 20.412], [5.284, 6.69, 22.587], [7.126, 8.091, 20.564], [5.282, 2.701, 24.166], [8.783, 4.17, 22.778], [8.789, 1.442, 22.583], [0.033, 5.286, 23.071], [1.786, 6.689, 22.587], [7.034, 0.035, 23.07], [10.492, 0.313, 20.951], [3.534, 3.854, 24.598], [8.686, 2.947, 18.684], [7.033, 5.287, 23.07], [3.534, 0.036, 23.076], [0.14, 5.542, 20.882], [5.945, 5.896, 14.881], [5.283, 3.103, 18.934], [4.924, 10.447, 15.273], [3.616, 0.292, 20.903], [1.787, 9.415, 22.779], [8.785, 7.954, 24.167], [5.34, 5.646, 19.101], [3.534, 6.662, 24.542], [0.034, 1.412, 24.542], [5.281, 4.168, 22.776], [6.952, 0.28, 20.855], [7.034, 9.103, 24.596], [7.082, 2.821, 20.703], [1.73, 0.377, 19.089], [10.342, 4.371, 17.1], [0.032, 8.094, 20.676], [3.861, 4.709, 17.149], [3.234, 7.135, 16.117], [6.736, 1.607, 16.386], [0.007, 9.545, 17.038], [7.054, 4.587, 17.215], [8.455, 3.249, 16.548], [0.007, 1.618, 12.646], [3.558, 2.805, 20.733], [1.8, 8.351, 18.905], [5.218, 8.404, 18.962], [8.788, 5.479, 19.121], [6.949, 10.339, 15.251], [4.552, 1.295, 16.88], [5.124, 4.682, 13.537], [2.052, 8.908, 15.902], [5.223, 6.386, 16.813], [3.497, 8.045, 20.765], [1.791, 5.364, 16.395], [5.611, 6.051, 12.096], [9.18, 7.945, 16.656]]}, "structure_after_r2SCAN": {"cell_angstrom": [10.5, 10.5, 30.0], "elements": "O O O O O O O O O Si O O Si Si O Si Si Si O O O O O O O Si O O O O O Si O O O O O O O O O O Si Si Si O Si O O O Si O O O Si Si O O Si Si Si O Si O Si Si O O Si O Si Si O Hf O O Hf Hf Hf O O Hf Hf O O O O Hf O O O O Hf Hf Hf Hf Hf O O O O Hf Hf O O O Hf O Hf O O O Hf Hf O O Hf O O Hf O Hf O O O Hf Hf O O O O O O Hf O O O O O O O O O O O O O O O Bi O O O O O Bi Bi Bi Bi Bi O Bi O Bi", "tags": "01101110110101000101001000100111001000011100110111111101000100000100111121112212122111121122111111222112222212221121222222121221111122122212111111111111111111111111", "positions_angstrom": [[2.528, 2.356, 7.94], [2.862, 8.006, 11.23], [9.409, 0.398, 10.664], [9.384, 2.866, 5.667], [2.515, 2.506, 12.45], [0.43, 4.193, 11.966], [8.416, 9.381, 17.674], [5.701, 1.542, 8.325], [4.124, 2.06, 10.398], [1.731, 7.753, 10.112], [9.777, 0.232, 5.936], [1.065, 6.381, 10.611], [1.121, 2.605, 8.714], [9.365, 0.523, 12.275], [4.651, 5.591, 5.397], [5.046, 5.304, 8.551], [5.757, 1.38, 6.712], [9.819, 9.526, 9.923], [10.267, 6.33, 7.752], [7.038, 3.462, 13.084], [6.161, 8.542, 8.055], [0.676, 4.146, 8.557], [5.04, 8.689, 12.542], [8.3, 8.687, 6.385], [2.06, 7.514, 8.538], [2.782, 2.344, 6.321], [3.265, 0.055, 11.919], [6.246, 7.569, 5.612], [6.214, 5.723, 7.52], [9.01, 8.326, 10.65], [0.869, 9.131, 10.138], [10.359, 5.58, 11.306], [2.756, 3.814, 5.633], [6.211, 10.37, 6.238], [6.715, 2.115, 10.719], [10.495, 1.789, 7.872], [9.468, 9.701, 8.391], [2.093, 6.323, 6.228], [4.251, 1.66, 6.099], [4.642, 9.312, 9.982], [1.129, 2.22, 10.276], [6.539, 7.682, 10.648], [6.706, 8.83, 6.558], [8.045, 3.649, 6.253], [3.948, 9.174, 11.453], [5.148, 1.693, 12.774], [3.29, 5.213, 6.216], [7.584, 7.998, 12.962], [9.682, 9.501, 12.869], [4.68, 6.676, 9.318], [3.765, 1.594, 11.904], [5.526, 4.035, 9.408], [7.882, 0.99, 12.763], [9.754, 6.62, 12.429], [1.117, 7.121, 7.267], [6.713, 2.08, 12.352], [1.428, 1.684, 5.672], [7.371, 4.934, 5.425], [9.78, 4.975, 8.519], [0.999, 2.665, 11.836], [6.162, 5.963, 5.914], [6.855, 2.518, 6.277], [9.676, 9.382, 6.82], [8.59, 4.231, 7.693], [10.389, 1.69, 6.241], [5.535, 8.057, 9.444], [3.717, 4.89, 7.746], [0.492, 8.458, 6.575], [6.191, 7.559, 12.241], [9.332, 5.217, 10.075], [5.524, 2.432, 9.663], [9.03, 8.089, 12.259], [4.76, 9.145, 25.302], [4.802, 4.299, 19.947], [11.665, 2.842, 21.281], [10.018, 0.24, 19.708], [3.012, 2.745, 24.872], [3.012, 7.994, 24.869], [1.26, 4.315, 19.875], [8.263, 6.704, 25.238], [1.86, 7.174, 16.963], [4.761, 5.33, 23.771], [6.512, 7.993, 24.87], [4.62, 9.927, 17.918], [2.97, 5.672, 19.415], [3.073, 3.185, 19.637], [8.238, 5.633, 21.663], [1.265, 0.08, 23.771], [10.095, 8.189, 19.413], [4.686, 5.577, 21.558], [1.259, 3.895, 25.295], [6.51, 9.46, 23.482], [2.997, 1.792, 21.183], [6.53, 1.747, 21.185], [6.533, 7.074, 21.204], [1.34, 9.639, 19.906], [8.227, 4.371, 20.006], [6.523, 0.478, 19.482], [1.262, 6.706, 25.238], [4.763, 1.455, 25.244], [3.012, 4.209, 23.48], [8.249, 9.569, 19.782], [4.713, 9.549, 19.968], [10.014, 9.464, 23.478], [3.014, 1.482, 23.29], [10.015, 6.735, 23.284], [10.012, 2.743, 24.864], [1.262, 9.147, 25.296], [9.984, 1.649, 21.143], [8.259, 3.893, 25.291], [6.508, 1.481, 23.284], [8.263, 1.454, 25.235], [10.057, 6.955, 21.192], [3.009, 6.979, 21.11], [6.512, 6.732, 23.286], [8.36, 8.137, 21.263], [6.51, 2.744, 24.865], [10.011, 4.212, 23.477], [10.017, 1.484, 23.282], [1.261, 5.329, 23.77], [3.014, 6.731, 23.286], [8.262, 0.077, 23.769], [11.735, 0.352, 21.636], [4.762, 3.896, 25.297], [9.899, 2.988, 19.388], [8.261, 5.329, 23.769], [4.762, 0.078, 23.775], [1.376, 5.589, 21.58], [6.829, 5.345, 15.382], [6.515, 3.136, 19.643], [6.247, 10.671, 15.879], [4.847, 0.33, 21.59], [3.014, 9.458, 23.478], [10.013, 7.996, 24.866], [6.56, 5.693, 19.746], [4.761, 6.704, 25.241], [1.262, 1.454, 25.241], [6.509, 4.21, 23.475], [8.179, 0.316, 21.538], [8.262, 9.145, 25.295], [8.312, 2.866, 21.415], [2.974, 0.405, 19.769], [11.575, 4.376, 17.828], [1.257, 8.138, 21.341], [5.062, 4.641, 17.841], [4.47, 7.101, 16.804], [7.98, 1.739, 17.198], [1.244, 9.588, 17.723], [8.295, 4.663, 17.903], [9.694, 3.299, 17.268], [-0.001, 1.642, 12.64], [4.788, 2.847, 21.441], [3.044, 8.378, 19.571], [6.47, 8.442, 19.654], [10.016, 5.513, 19.832], [8.265, 10.575, 15.969], [5.774, 1.36, 17.599], [5.555, 4.603, 14.063], [3.3, 8.876, 16.641], [6.49, 6.163, 17.345], [4.728, 8.09, 21.449], [2.998, 5.377, 17.14], [5.689, 6.114, 12.642], [10.393, 8.022, 17.34]]}, "run_times": ["melt and quench of 2 cells with the learned potential PET-MAD, 64 runs (164 atoms): 2,056 to 6,137 s each on 4 vCPUs (AMD EPYC, Intel Xeon).", "r²SCAN relaxation, 128 runs (164 atoms): 102 to 1,683 s each on 16 vCPUs (AMD EPYC, Intel Xeon).", "HSE06 single point, 4 runs (164 atoms): 392 to 1,036 s each on 16 vCPUs (AMD EPYC, Intel Xeon)."]}